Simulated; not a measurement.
{"property": "capture of carriers at a defect's level", "host": "α-Al₂O₃", "formula": "Al2O3", "space_group": "R-3c", "defect": "Ge on a site of Al next to Si on a site of Al", "symbol": "Ge_Al–Si_Al", "level": "(+2/+1)", "series": ["Capture at the levels of Ge_Al–Si_Al in α-Al₂O₃", "Capture at the (+2/+1) level of Ge_Al in α-Al₂O₃, alone and with a neighbouring defect", "Capture at the (+2/+1) level of Si_Al in α-Al₂O₃, alone and with a neighbouring defect"], "method": "Every value is calculated by DFT, and not measured, in our plane-wave PAW DFT code. Each is under its method's name: the screened hybrid HSE06; DD-r²SCAN, which is r²SCAN with a share of 1/ε∞ = 0.322 of unscreened exact exchange; the middle-range hybrid HISS; or plain r²SCAN, whose gap is too narrow. The cell has 190 sites, on r²SCAN's lattice, with one mean-value k-point and smooth cutoffs centred on 510 eV (HSE06 and HISS) and 540 eV (DD-r²SCAN and r²SCAN). Each charge's start came from a search of many sites, shapes and spins in r²SCAN and HSE06, on an earlier build. HSE06 relaxed those starts. To find two states that a downhill path joins, one charge's structure is then given the other charge and relaxed. Each method relaxed both states at those spins, and followed each along the line through the minima, with closed shells kept unpolarised. Lower electronic states were searched for at both minima's structures, and not at the other points. The points take a looser SCF tolerance than the default, which moved a test's energy by under 0.2 meV. Where the carrier leaves its orbital on the defect, the difference of the two curves is extended as a straight line. Levels have Kumagai and Oba's correction (Phys. Rev. B 89, 195205), and count from that method's own band edges. The ions beyond the cell are added, as a second vibration that a point charge displaces, to the relaxation energies, Huang–Rhys factors, light, barriers and cross-sections. Cross-sections follow Alkauskas, Yan and Van de Walle (Phys. Rev. B 90, 075202), on each method's anharmonic curves. All take HSE06's electron–phonon coupling with the bands within 26 meV of the edge, uncorrected for the cell's charge, and a point charge's Sommerfeld factor at HSE06's harmonic mean mass. That analysis is by our own code. There is no spin–orbit coupling, dispersion term, vibrational entropy or narrowing of the gap by vibrations.", "lab_check": {"result": "This kind missed most of the marks that were set before it was compared with measurements. Only its levels passed. The figures are HSE06's, mostly for Si, Ge and GaN, and no gate oxide or silicon nitride was checked.", "levels": "Passed in HSE06 and DD-r²SCAN, and missed in the other two. 55 of 57 were found, and missed by 0.13 eV on average (10% of the gap), and by up to 0.67. DD-r²SCAN's missed by 0.13, HISS's by 0.18 and r²SCAN's by 0.28. Differences within a host missed by 0.14 eV, which is 90% of their mean size, though those over 0.2 eV had the right sign in 93% of pairs. The only three in oxides (Ga₂O₃ and ZnO) were all about 0.4 eV too shallow (34 to 71% of their depth). HSE06's gaps of GaN and AlN are 8% too narrow, and the other hybrids' 5 to 16% too wide. Oxides' gaps may be further off.", "relaxation_energies": "Missed. 20 were too large by 0.17 eV on average (53% of the measured mean), as an offset and not a factor, and the other hybrids' were larger still. In GaN about 0.07 eV of that comes from how the measured ones are defined. Changes within a host were good to 28%, and those over 0.1 eV had the right sign in 96% of pairs. Ten phonon energies were 37% too low, largely as they leave out the ions beyond the cell.", "light": "Missed. All 16 energies were too low, by 0.45 eV on average (17%; DD-r²SCAN's missed by 12% and HISS's by 11%) and by up to 1.3 in ZnO, though changes over 0.2 eV within a host all had the right sign. Ten widths in GaN were within 11% on average, but their order was unreliable.", "cross_sections": "Missed badly. 30 of 44 got a value. The 16 that release under three times their relaxation energy were off by a median factor of 10, and by up to 10⁵. The other 14 were off by a median factor of about 6,000, and by up to 10¹⁰ or more, nearly all too low, as were all 7 at attractive centres.", "barriers": "Missed. The cross-sections' own had a value for only 11, which missed by 0.02 eV on average, or as much as their size. Of the 16 classical barriers on the curves, 8 were under 0.1 eV, and the rest were 0.12 to 2.3 eV. So a high barrier or a small cross-section here doesn't show that the real capture is slow."}, "known_error": "A random sample, of 69 levels of 25 defects, was repeated in HSE06 in a cell about twice as large, at one k-point. In gaps over 2 eV the levels moved by 0.3% of the gap on average, the relaxation energies by 1.5% of their mean and the barriers by 5% of theirs. In narrower gaps those were 1.3%, 7% and 27%, the last mostly in a few cases. Cross-sections typically moved under twofold, but at worst by over 10⁵ (in Ge). By the later, fuller set of those repeats, about one in nine distances between the minima, and one in seven Huang–Rhys factors, moved by 10% or more. Searching 26 crossings in all coordinates changed their barriers by about 20% of their mean, and lowered 5 by over 0.1 eV. In a small cell, VASP's HSE06 repeated 172 sums of the two relaxation energies to 0.3% of their mean in the wider gaps, and to 0.5% in the narrower. In one more it ended in another electronic state, and was 55% higher. A barrier that rests on an extended curve is rough. Searching 61 defects again, with three times the random moves, found a lower state at 7 of their 183 stable charges (4%).", "definitions": "Q is the mass-weighted distance along the straight line from the higher charge's minimum (x = 0) to the lower's (x = 1). A charge's relaxation energy is its energy at the other's structure above its own minimum. Its phonon energy is from the cell's curvature along Q about that minimum, and its Huang–Rhys factor counts the phonons in its relaxation. A barrier on the curves is the least classical energy at which the two states meet, with the carrier at its band's edge. Tunnelling or a crossing off the line can make a real activation energy far lower, and a repulsive centre's field adds to it. Marcus's is (released − λ)²/4λ, for the mean relaxation energy λ, where the two are within twofold. A capture is inverted if it releases more than the final charge's relaxation energy. Light's energies are vertical ones, between the level and that band's edge. They're given where they lie in the gap and both charges keep the carrier on the defect, and don't show that it glows. A width is at half height, for a Gaussian. It takes one vibration along the line for all those in the cell, and so is narrower than they would give wherever soft and stiff ones both take part. A cross-section is for direct capture by many phonons alone, into one final structure, and is the coefficient over √(3kT/m), with the density-of-states mass. It leaves out capture through excited or hydrogen-like states, other vibrations, Auger capture and light, so a real one can be far larger. The carrier is taken to be in its band, though many oxides trap holes by themselves. A host's atom between the sites, with an empty site beside it, has sometimes just swung aside by about 1 Å, with its bonds whole. A small v is a vacancy.", "notes_with_values_in_HSE06_unless_they_name_another_method": ["Some of these results are doubtful; see the notes after them."], "band_gap_eV": {"HSE06": 8.11, "DD-r²SCAN": 10.15, "HISS": 9.45, "r²SCAN": 7.15}, "level_above_valence_band_eV": {"HSE06": 5.42, "DD-r²SCAN": 6.65, "HISS": 6.23, "r²SCAN": 4.56}, "distance_between_the_minima_u½Å": {"HSE06": 2.04, "DD-r²SCAN": 2.33, "HISS": 2.22, "r²SCAN": 2.06}, "longest_move_of_an_atom_Å": {"HSE06": 0.17, "DD-r²SCAN": 0.18, "HISS": 0.17, "r²SCAN": 0.17}, "part_of_each_relaxation_energy_from_ions_beyond_the_cell_eV": 0.39, "states": [{"charge": 2, "net_spin_μB": 0, "structure_in_HSE06": "One Ge lies on a 6-fold site of Al, with 6 O at 1.82 to 2.08 Å. One Si lies on a 6-fold site of Al, with 6 O at 1.76 to 1.87 Å. Those two atoms are 3.57 Å apart.", "relaxation_energy_eV": {"HSE06": 1.99, "DD-r²SCAN": 2.2, "HISS": 2.18, "r²SCAN": 1.93}, "phonon_energy_meV": {"HSE06": 61, "DD-r²SCAN": 58, "HISS": 60, "r²SCAN": 60}, "Huang_Rhys_factor": {"HSE06": 30.0, "DD-r²SCAN": 35.0, "HISS": 33.0, "r²SCAN": 29.0}}, {"charge": 1, "net_spin_μB": 1, "structure_in_HSE06": "One Ge lies on a 6-fold site of Al, with 6 O at 1.87 to 2.32 Å. One Si lies on a 6-fold site of Al, with 6 O at 1.72 to 1.88 Å. Those two atoms are 3.69 Å apart.", "relaxation_is_a_rough_one_from_an_extended_curve_in": "r²SCAN", "relaxation_energy_eV": {"HSE06": 2.0, "DD-r²SCAN": 2.26, "HISS": 2.27, "r²SCAN": 1.97}, "phonon_energy_meV": {"HSE06": 57, "DD-r²SCAN": 52, "HISS": 55, "r²SCAN": 55}, "Huang_Rhys_factor": {"HSE06": 32.0, "DD-r²SCAN": 39.0, "HISS": 38.0, "r²SCAN": 32.0}}], "electron_capture": {"reaction": "Ge_Al–Si_Al(+2) + e⁻ → Ge_Al–Si_Al(+1)", "centre": "attractive", "energy_released_eV": {"HSE06": 2.69, "DD-r²SCAN": 3.5, "HISS": 3.22, "r²SCAN": 2.59}, "barrier_rests_on_an_extended_curve_in": "HSE06, DD-r²SCAN, HISS and r²SCAN", "barrier_on_the_curves_eV": {"HSE06": 0.08, "r²SCAN": 0.06}, "Marcus's_barrier_eV": {"HSE06": 0.06, "DD-r²SCAN": 0.18, "HISS": 0.11, "r²SCAN": 0.05}, "emitted_light_eV": {"HSE06": 0.7, "DD-r²SCAN": 1.24, "HISS": 0.95}, "its_width_at_0_K_eV": {"DD-r²SCAN": 0.84}, "absorbed_light_that_frees_the_carrier_eV": {"HSE06": 4.69, "DD-r²SCAN": 5.71, "HISS": 5.4, "r²SCAN": 4.52}, "doubts_on_the_cross_section": "A value over 1.1e-13 cm² passes what s-wave scattering allows at 300 K, so it only shows that the capture is very fast.", "direct_multiphonon_cross_section_at_300_K_cm²": {"HSE06": 4.7e-13, "DD-r²SCAN": 3.8e-14, "HISS": 2.3e-13, "r²SCAN": 7.2e-13}, "its_range_among_the_hybrids_in_decades": 1.1, "in_HSE06": {"coupling_eV_per_u½Å": 0.18, "coupling_taken_at": "Ge_Al–Si_Al(+1)", "Sommerfeld_factor_at_300_K": 20.0, "coefficient_at_300_K_cm³_per_s": 8.9e-06, "cross_section_cm²": {"150 K": 8.1e-13, "450 K": 3.8e-13}, "its_activation_energy_near_300_K_eV": -0.02}}, "hole_capture": {"reaction": "Ge_Al–Si_Al(+1) + h⁺ → Ge_Al–Si_Al(+2)", "centre": "repulsive", "energy_released_eV": {"HSE06": 5.42, "DD-r²SCAN": 6.65, "HISS": 6.23, "r²SCAN": 4.56}, "barrier_on_the_curves_eV": {"DD-r²SCAN": "over 2.5", "HISS": "over 2.5"}, "Marcus's_barrier_eV": {"HSE06": 1.47, "DD-r²SCAN": 2.18, "HISS": 1.8, "r²SCAN": 0.87}, "emitted_light_eV": {"HSE06": 3.43, "DD-r²SCAN": 4.44, "HISS": 4.05, "r²SCAN": 2.63}, "its_width_at_0_K_eV": {"HSE06": 0.82, "DD-r²SCAN": 0.82, "HISS": 0.84, "r²SCAN": 0.8}, "absorbed_light_that_frees_the_carrier_eV": {"HSE06": 7.42, "DD-r²SCAN": 8.91, "HISS": 8.5}, "direct_multiphonon_cross_section_at_300_K_cm²": {"HSE06": "under 1e-24", "DD-r²SCAN": "under 1e-24", "HISS": "under 1e-24", "r²SCAN": "under 1e-24"}, "in_HSE06": {"coupling_eV_per_u½Å": 0.011, "coupling_taken_at": "Ge_Al–Si_Al(+2)", "Sommerfeld_factor_at_300_K": 0.0013}}, "agreement_between_methods": {"the_level_lies": {"in the gap's upper half": "HSE06, DD-r²SCAN, HISS and r²SCAN"}, "the_lower_barrier_on_the_curves_is": {"the electron's": "HSE06, DD-r²SCAN, HISS and r²SCAN"}, "the_electron's_capture_is": {"inverted": "HSE06, DD-r²SCAN, HISS and r²SCAN"}, "the_hole's_capture_is": {"inverted": "HSE06, DD-r²SCAN, HISS and r²SCAN"}, "range_of_λ_among_the_hybrids_as_percent_of_its_mean": 11}, "atoms_in_HSE06": {"orbital_that_takes_the_carrier": "By Löwdin's projections at x = 0.5 and one k-point, which can make like atoms differ, it has 45% on Ge1 (mostly s), 9% on O6 (mostly p), 9% on O5 (mostly p), 7% on O10 (mostly p), 6% on O4 (mostly p) and 6% on O11 (mostly p), and 2% on the half of the atoms that is furthest from the defect.", "bonds_and_near_distances_that_change_most_Å_from_+2_to_+1": ["O3–Ge1 2.077 → 2.321", "O11–Ge1 1.939 → 2.139", "O10–Ge1 1.938 → 2.139", "O6–Al2 2.047 → 1.923", "O5–Al1 2.038 → 1.915", "O6–Ge1 1.831 → 1.947"], "columns": "atom | place at x = 0, in Å from the defect's middle | move to x = 1, in Å | moments at x = 0 and 1, in μB | Bader charges likewise", "nearest_atoms": ["Ge1 | 1.21 -0.69 1.12 | 0.02 -0.01 0.15 | 0.00 0.36 | 2.58 1.95", "Si1 | -1.21 0.69 -1.12 | -0.01 -0.01 -0.02 | 0.00 0.01 | 3.30 3.30", "O1 | -2.74 0.59 -0.27 | -0.02 0.01 -0.01 | 0.00 0.00 | -1.71 -1.71", "O2 | -0.49 2.05 -0.27 | -0.01 0.01 -0.01 | 0.00 0.00 | -1.70 -1.71", "O3 | -0.34 -0.64 -0.27 | -0.09 -0.01 -0.10 | 0.00 0.06 | -1.62 -1.66", "O4 | 2.83 -0.79 1.94 | 0.11 -0.01 0.04 | 0.00 0.08 | -1.57 -1.58", "O5 | 0.44 0.76 1.93 | -0.04 0.14 0.06 | 0.00 0.11 | -1.56 -1.59", "O6 | 0.28 -2.05 1.91 | -0.08 -0.13 0.07 | 0.00 0.12 | -1.56 -1.59", "O7 | -1.90 1.89 -2.33 | -0.01 0.01 -0.01 | 0.00 0.00 | -1.71 -1.71", "O8 | -1.89 -0.55 -2.33 | -0.04 0.01 -0.06 | 0.00 0.00 | -1.71 -1.71", "O9 | 0.21 0.68 -2.33 | -0.01 0.00 -0.02 | 0.00 0.00 | -1.71 -1.71", "O10 | 1.89 -1.93 -0.20 | 0.06 -0.06 -0.07 | 0.00 0.08 | -1.61 -1.64", "O11 | 1.89 0.56 -0.20 | 0.02 0.06 -0.07 | 0.00 0.07 | -1.61 -1.64", "Al1 | 1.20 2.06 3.30 | -0.02 0.01 -0.01 | 0.00 0.01 | 2.59 2.59"]}, "curves_in_HSE06": {"columns": "x | Q in u½Å | the cell's energy in eV above its own minimum, of Ge_Al–Si_Al(+2) | of Ge_Al–Si_Al(+1). Brackets mark a point that the curve leaves out, as one charge's electrons are changing their state there or before it, and a dash one that wasn't obtained.", "points": ["-1.08 | -2.20 | 2.624 | –", "-0.81 | -1.66 | 1.420 | –", "-0.55 | -1.12 | 0.618 | (2.982)", "-0.28 | -0.58 | 0.156 | (2.354)", "0.00 | 0.00 | 0.000 | 1.603", "0.25 | 0.51 | 0.112 | 0.924", "0.50 | 1.02 | 0.430 | 0.410", "0.75 | 1.53 | 0.931 | 0.101", "1.00 | 2.04 | 1.597 | 0.000", "1.29 | 2.64 | 2.561 | 0.134", "1.62 | 3.31 | 3.858 | 0.590", "1.97 | 4.01 | 5.419 | 1.389", "2.34 | 4.77 | 7.296 | 2.588"]}, "host_crystal": {"primitive_cell_Å": ["-4.7596 0.0000 0.0000", "2.3798 -4.1219 0.0000", "-2.3798 1.3740 4.3321"], "supercell_matrix": [[-2, -3, -1], [0, 2, -1], [3, 0, -1]], "nearest_image_Å": 12.7, "means_over_directions_in_r²SCAN": {"optical_permittivity": 3.1, "static_permittivity": 10.1, "mean_longitudinal_optical_phonon_meV": 108}, "masses_of_one_band_and_valley_in_HSE06": {"electron": {"density_of_states": 0.38, "harmonic_mean": 0.38}, "hole": {"density_of_states": 2.1, "harmonic_mean": 0.9}}}, "notes_on_the_results": {"notes_with_values_in_HSE06_unless_they_name_another_method": ["Ge_Al–Si_Al(+1) is never the lowest charge (a negative U), by at least 0.30 eV: +2 and 0 are equal at 5.12 eV from the valence band's edge.", "In the search for starts this pair at +2 lay above its separated parts at every Fermi level, so there it isn't bound, and would last only while they can't move."]}, "run_times": ["HSE06 relaxation and search for lower electronic states in our DFT code, 3 runs (190 atoms): 22 to 24 s each on one H100.", "HSE06 in our DFT code: both charges' relaxations, the points of both curves, and the searches for lower electronic states (190 atoms): 143 s on one H100.", "HSE06 relaxation of the perfect supercell, and band edges in the primitive cell, in our DFT code (190 atoms): 22 s on one H200.", "HSE06 electron–phonon couplings with the band edges in our DFT code (190 atoms): 116 s on one H100.", "DD-r²SCAN in our DFT code: both charges' relaxations, the points of both curves, and the searches for lower electronic states (190 atoms): 194 s on one H100.", "DD-r²SCAN relaxation of the perfect supercell, and band edges in the primitive cell, in our DFT code (190 atoms): 14 s on one H200.", "HISS in our DFT code: both charges' relaxations, the points of both curves, and the searches for lower electronic states (190 atoms): 192 s on one H100.", "HISS relaxation of the perfect supercell, and band edges in the primitive cell, in our DFT code (190 atoms): 28 s on one H200.", "r²SCAN in our DFT code: both charges' relaxations, the points of both curves, and the searches for lower electronic states (190 atoms): 558 s on 32 vCPUs (Intel Xeon 6975P-C).", "r²SCAN relaxation of the perfect supercell, and band edges in the primitive cell, in our DFT code (190 atoms): 12 s on 32 vCPUs (AMD EPYC)."]}